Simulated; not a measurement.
{"material": "amorphous Ti₀.₅Y₀.₅O₁.₀₇N₀.₄₆ on Ge", "family": "amorphous insulators on silicon, germanium and other cubic channels", "design": {"channel": "Ge", "host": "Y", "guest": "Ti", "share": 0.5, "nitrogen": 0.3}, "what": "one periodic stack of amorphous Ti₀.₅Y₀.₅O₁.₀₇N₀.₄₆ and Ge(001), with two interfaces", "formula": "Ti26Y26Ge88N28O65", "method": "A stack is periodic, with two abrupt interfaces on Ge(001), and has no native oxide, interlayer, hydrogen or fixed charge. The insulator has just enough extra anions to take the electrons of the faces' cut bonds. The insulator was melted and quenched between the faces by the learned potential PET-MAD, with every mass set to 25 u, under restraints that keep the channel whole, its back bonds free of anions, the anions apart and the film unpolarised. Then r²SCAN relaxed it for up to about eight steps at one k-point, with the channel's inner planes held, and lined up the two sides by the potentials at their atoms. The insulator's edges are medians over 6 cells of the glass alone, which PET-MAD quenched and r²SCAN relaxed. They are from PBE0 with 1/ε∞ of exact exchange, in one snapshot of PET-MAD's zero-point and 300 K vibrations. The channel's edges are HSE06's at r²SCAN's lattice, with the valence edge raised as spin–orbit coupling raises r²SCAN's. The code is our DFT code, but for the channel's lattice and spin–orbit shift and the glass's ε∞, which are VASP's.", "check_against_measurements": {"summary": "This method failed its check, against internal photoemission from one group on 12 channels and photoemission from seven groups on silicon. Between channels, a change in the insulator's conduction edge over the channel's valence edge was 0.68 eV off (root mean square), where 0.5 was allowed and predicting no change gives 0.70. A change of insulator was 0.69 eV off for electrons, against 0.64, and 0.87 for holes, against 0.92. Without silica, both were about twice as far off as predicting no change. Against internal photoemission, the conduction edges of insulators other than silica lay 0.5 eV too low on silicon, on average, and 0.5 eV too high on germanium. Barriers for holes were 0.7 eV too high on average, and Al₂O₃'s and HfO₂'s on silicon 0.9 to 2.3 eV too high. Nine of the alloy channels weren't compared, SiGe among them. The channel's gap, which the barrier for electrons subtracts, is unchecked, as are the density, the permittivity and the bonds.", "properties": {}}, "caveats": ["The potential feels no long-range field, and it sets where the ions near the interface end up, and so the interface's dipole. Melting eight pairs again in r²SCAN moved their mean barriers by up to 0.7 eV, and the standard errors leave that out.", "A stack has a gap if r²SCAN gives it over 0.3 eV at its one k-point. The others are averaged in, and the mean is unsound if they are the majority.", "By our own rule, a cell is partly crystallised if its cations' strongest Bragg peak is over half a perfect crystal's. Glassy ones have 0.15 to 0.4 of it, and some lie between.", "The hybrid's gaps of these glasses can miss those of real films by about 2 eV either way. Silica's is 9.9 eV against a measured 8.9 (Afanas'ev and Stesmans, 2000)."], "this_stack": {"electron_barrier_ev": 2.143, "hole_barrier_ev": 1.248, "r2scan_gap_at_one_k_point_ev": 0.114}, "mean_of_all_stacks": {"electron_barrier_ev": 1.512, "hole_barrier_ev": 1.881, "percent_with_a_gap": 70.0}, "partly_crystallised": false, "strongest_bragg_peak_of_the_cations": 0.3, "mean_atom_of_the_channel_faces": {"bonds_to_insulator_anions": 1.75, "bonds_to_insulator_cations": 0.062, "bonds_along_the_face": 0.25, "share_with_under_four_bonds": 0.0}, "largest_force_left_ev_angstrom": 0.374, "quench_ps": 14.1, "structure_from_learned_potential": {"lattice_angstrom": [[11.361, 0.0, 0.0], [0.0, 11.361, 0.0], [0.0, 0.0, 32.644]], "sites_fractional": [["Ge", 0.9686, 0.9802, 0.438], ["Ge", 0.2821, 0.2862, 0.4375], ["Ge", 0.0285, 0.5212, 0.4295], ["Ge", 0.243, 0.7406, 0.4281], ["Ge", 0.5437, 0.0554, 0.4383], ["Ge", 0.7169, 0.2294, 0.4369], ["Ge", 0.4833, 0.4817, 0.4485], ["Ge", 0.7651, 0.7735, 0.4386], ["Ge", 0.1354, 0.3735, 0.3896], ["Ge", 0.385, 0.1374, 0.3939], ["Ge", 0.1212, 0.8854, 0.3921], ["Ge", 0.392, 0.6192, 0.3939], ["Ge", 0.6179, 0.383, 0.3958], ["Ge", 0.8676, 0.1269, 0.3927], ["Ge", 0.6223, 0.8855, 0.3954], ["Ge", 0.8738, 0.6329, 0.3929], ["Ge", 0.9996, 0.2501, 0.3495], ["Ge", 0.2554, 0.0079, 0.3505], ["Ge", 0.0009, 0.7538, 0.3484], ["Ge", 0.2575, 0.5047, 0.3483], ["Ge", 0.5038, 0.2571, 0.3483], ["Ge", 0.7495, 0.9989, 0.3484], ["Ge", 0.5033, 0.7546, 0.3501], ["Ge", 0.7504, 0.5011, 0.3508], ["Ge", 0.125, 0.125, 0.3045], ["Ge", 0.375, 0.375, 0.3045], ["Ge", 0.125, 0.625, 0.3045], ["Ge", 0.375, 0.875, 0.3045], ["Ge", 0.625, 0.125, 0.3045], ["Ge", 0.875, 0.375, 0.3045], ["Ge", 0.625, 0.625, 0.3045], ["Ge", 0.875, 0.875, 0.3045], ["Ge", 0.0, 0.0, 0.261], ["Ge", 0.25, 0.25, 0.261], ["Ge", 0.0, 0.5, 0.261], ["Ge", 0.25, 0.75, 0.261], ["Ge", 0.5, 0.0, 0.261], ["Ge", 0.75, 0.25, 0.261], ["Ge", 0.5, 0.5, 0.261], ["Ge", 0.75, 0.75, 0.261], ["Ge", 0.125, 0.375, 0.2175], ["Ge", 0.375, 0.125, 0.2175], ["Ge", 0.125, 0.875, 0.2175], ["Ge", 0.375, 0.625, 0.2175], ["Ge", 0.625, 0.375, 0.2175], ["Ge", 0.875, 0.125, 0.2175], ["Ge", 0.625, 0.875, 0.2175], ["Ge", 0.875, 0.625, 0.2175], ["Ge", 0.0, 0.25, 0.174], ["Ge", 0.25, 0.0, 0.174], ["Ge", 0.0, 0.75, 0.174], ["Ge", 0.25, 0.5, 0.174], ["Ge", 0.5, 0.25, 0.174], ["Ge", 0.75, 0.0, 0.174], ["Ge", 0.5, 0.75, 0.174], ["Ge", 0.75, 0.5, 0.174], ["Ge", 0.125, 0.125, 0.1305], ["Ge", 0.375, 0.375, 0.1305], ["Ge", 0.125, 0.625, 0.1305], ["Ge", 0.375, 0.875, 0.1305], ["Ge", 0.625, 0.125, 0.1305], ["Ge", 0.875, 0.375, 0.1305], ["Ge", 0.625, 0.625, 0.1305], ["Ge", 0.875, 0.875, 0.1305], ["Ge", 0.9998, 0.9999, 0.0855], ["Ge", 0.2521, 0.2488, 0.0855], ["Ge", 0.9951, 0.496, 0.0867], ["Ge", 0.2486, 0.7544, 0.0864], ["Ge", 0.4999, 0.0011, 0.0866], ["Ge", 0.7491, 0.2528, 0.0879], ["Ge", 0.5017, 0.4973, 0.0846], ["Ge", 0.7501, 0.749, 0.0859], ["Ge", 0.1112, 0.3597, 0.043], ["Ge", 0.3866, 0.1329, 0.0414], ["Ge", 0.1279, 0.8823, 0.0393], ["Ge", 0.3692, 0.6216, 0.043], ["Ge", 0.6334, 0.3744, 0.0413], ["Ge", 0.8701, 0.1278, 0.0451], ["Ge", 0.62, 0.8708, 0.0433], ["Ge", 0.8702, 0.6215, 0.0414], ["Ge", 0.9572, 0.2691, 0.9941], ["Ge", 0.2693, 0.0077, 0.9961], ["Ge", 0.0563, 0.6889, 0.0097], ["Ge", 0.2025, 0.5218, 0.007], ["Ge", 0.5445, 0.223, 0.9958], ["Ge", 0.7373, 0.0088, 0.0029], ["Ge", 0.4607, 0.7803, 0.0017], ["Ge", 0.76, 0.4883, 0.9921], ["O", 0.3396, 0.6125, 0.8091], ["O", 0.0766, 0.0618, 0.8431], ["N", 0.6435, 0.1128, 0.9751], ["Y", 0.8405, 0.0426, 0.7223], ["Ti", 0.956, 0.7724, 0.6743], ["O", 0.5417, 0.5494, 0.6855], ["Y", 0.6639, 0.5647, 0.5447], ["N", 0.0322, 0.1226, 0.7171], ["O", 0.32, 0.779, 0.7461], ["Y", 0.648, 0.7264, 0.6591], ["O", 0.9939, 0.4652, 0.4781], ["O", 0.8429, 0.4749, 0.5486], ["O", 0.0933, 0.8617, 0.7058], ["N", 0.3474, 0.8757, 0.9816], ["N", 0.2327, 0.0736, 0.7557], ["O", 0.8667, 0.3698, 0.6458], ["O", 0.445, 0.2389, 0.7175], ["Ti", 0.1865, 0.0408, 0.8941], ["Ti", 0.0309, 0.2201, 0.854], ["O", 0.7843, 0.7081, 0.5652], ["Y", 0.2195, 0.4284, 0.7996], ["Y", 0.3413, 0.8267, 0.8184], ["O", 0.2403, 0.7832, 0.5634], ["O", 0.503, 0.1542, 0.8086], ["O", 0.8769, 0.907, 0.8635], ["O", 0.1137, 0.9074, 0.913], ["Ti", 0.1164, 0.146, 0.5157], ["O", 0.4969, 0.7212, 0.9532], ["Y", 0.1398, 0.9544, 0.604], ["Ti", 0.6032, 0.6482, 0.918], ["Y", 0.7041, 0.1856, 0.8183], ["Y", 0.2975, 0.8057, 0.9181], ["O", 0.6574, 0.9018, 0.6305], ["Y", 0.0325, 0.2338, 0.653], ["N", 0.6017, 0.3716, 0.8505], ["Y", 0.2961, 0.3117, 0.9199], ["Y", 0.7716, 0.1048, 0.918], ["O", 0.6263, 0.6364, 0.8558], ["O", 0.9571, 0.0066, 0.7804], ["Y", 0.8328, 0.1092, 0.5193], ["O", 0.704, 0.0432, 0.7701], ["O", 0.0593, 0.542, 0.7982], ["O", 0.7964, 0.1284, 0.6649], ["Y", 0.8003, 0.6877, 0.7502], ["Y", 0.6794, 0.8407, 0.8522], ["Ti", 0.847, 0.7949, 0.523], ["O", 0.5551, 0.3334, 0.6573], ["Y", 0.9507, 0.6277, 0.5903], ["O", 0.4808, 0.5214, 0.9057], ["O", 0.2391, 0.0922, 0.9513], ["O", 0.4212, 0.7379, 0.8736], ["O", 0.0193, 0.424, 0.8918], ["Ti", 0.1565, 0.0165, 0.7064], ["O", 0.1606, 0.2126, 0.89], ["O", 0.5683, 0.5047, 0.7731], ["Ti", 0.4239, 0.8635, 0.7102], ["Y", 0.9055, 0.393, 0.7712], ["O", 0.0091, 0.4001, 0.7156], ["O", 0.7582, 0.1393, 0.5772], ["O", 0.0081, 0.058, 0.4837], ["Y", 0.6186, 0.3813, 0.7209], ["Y", 0.7123, 0.2704, 0.6206], ["O", 0.4825, 0.0105, 0.4843], ["O", 0.2407, 0.5403, 0.7358], ["O", 0.7454, 0.2885, 0.7645], ["O", 0.827, 0.9555, 0.9609], ["N", 0.4298, 0.2022, 0.8825], ["O", 0.474, 0.1045, 0.6216], ["N", 0.8399, 0.6405, 0.6528], ["Ti", 0.9464, 0.6196, 0.8276], ["Ti", 0.5891, 0.3899, 0.9145], ["O", 0.0041, 0.0798, 0.6157], ["O", 0.5576, 0.6382, 0.606], ["O", 0.6162, 0.4223, 0.5883], ["O", 0.1338, 0.6321, 0.4475], ["O", 0.7074, 0.8075, 0.7885], ["Ti", 0.474, 0.0555, 0.8579], ["O", 0.9807, 0.2415, 0.5338], ["O", 0.2806, 0.7884, 0.478], ["O", 0.721, 0.7625, 0.9143], ["Ti", 0.4411, 0.3029, 0.8384], ["N", 0.2187, 0.6298, 0.892], ["O", 0.1461, 0.8437, 0.8118], ["N", 0.062, 0.2748, 0.7998], ["N", 0.9519, 0.2057, 0.9423], ["O", 0.2065, 0.2088, 0.4762], ["O", 0.1284, 0.5342, 0.5635], ["O", 0.9681, 0.6589, 0.8823], ["Ti", 0.9007, 0.5049, 0.677], ["N", 0.0792, 0.5083, 0.6465], ["O", 0.2215, 0.0672, 0.6584], ["Y", 0.1243, 0.7164, 0.7564], ["Ti", 0.1484, 0.4584, 0.6967], ["Y", 0.8314, 0.9894, 0.6149], ["Ti", 0.5065, 0.9503, 0.6181], ["Ti", 0.1918, 0.4512, 0.6069], ["N", 0.8629, 0.8829, 0.4621], ["O", 0.3461, 0.2926, 0.7882], ["N", 0.3596, 0.3976, 0.4639], ["N", 0.8682, 0.2259, 0.8638], ["O", 0.6396, 0.0429, 0.8726], ["N", 0.5146, 0.9185, 0.818], ["N", 0.8125, 0.539, 0.8077], ["O", 0.8312, 0.8561, 0.6985], ["Y", 0.3633, 0.232, 0.6534], ["Ti", 0.8911, 0.3377, 0.9165], ["O", 0.986, 0.6438, 0.7154], ["N", 0.3204, 0.4113, 0.8592], ["N", 0.9949, 0.8161, 0.6225], ["O", 0.1834, 0.2931, 0.6077], ["N", 0.3538, 0.4923, 0.62], ["Y", 0.4322, 0.6139, 0.743], ["Ti", 0.6525, 0.5115, 0.8226], ["O", 0.8464, 0.9365, 0.5481], ["N", 0.4658, 0.0002, 0.7362], ["N", 0.5584, 0.7782, 0.7242], ["N", 0.1974, 0.0404, 0.5448], ["O", 0.9911, 0.727, 0.5292], ["Ti", 0.5934, 0.9206, 0.768], ["Ti", 0.3593, 0.5778, 0.8667], ["Y", 0.3769, 0.7138, 0.6029], ["O", 0.1928, 0.4728, 0.9546], ["O", 0.7334, 0.7116, 0.4876], ["Ti", 0.9927, 0.8997, 0.8204], ["O", 0.7211, 0.2988, 0.9225], ["O", 0.5507, 0.5398, 0.4913], ["O", 0.2123, 0.3201, 0.6869], ["N", 0.6766, 0.5219, 0.945], ["Ti", 0.9009, 0.3725, 0.5113], ["O", 0.4852, 0.3159, 0.9553], ["Ti", 0.5158, 0.4818, 0.63], ["Y", 0.1619, 0.6649, 0.5172], ["Y", 0.3448, 0.9274, 0.5212], ["O", 0.034, 0.6831, 0.9551], ["Ti", 0.3952, 0.1456, 0.7578], ["N", 0.9425, 0.7535, 0.7954], ["Ti", 0.0869, 0.5661, 0.9136], ["Y", 0.9188, 0.8179, 0.9214], ["N", 0.3245, 0.9716, 0.8741], ["N", 0.8889, 0.4083, 0.9749], ["Ti", 0.0837, 0.1244, 0.7746], ["N", 0.786, 0.2842, 0.4835], ["O", 0.7879, 0.4932, 0.7205], ["O", 0.463, 0.8751, 0.5705], ["N", 0.4157, 0.845, 0.6513]]}, "structure_after_r2scan": {"lattice_angstrom": [[11.361, 0.0, 0.0], [0.0, 11.361, 0.0], [0.0, 0.0, 32.644]], "sites_fractional": [["Ge", 0.9668, 0.9803, 0.4398], ["Ge", 0.2813, 0.2821, 0.4366], ["Ge", 0.0229, 0.5201, 0.4306], ["Ge", 0.2382, 0.7386, 0.4277], ["Ge", 0.541, 0.0516, 0.4381], ["Ge", 0.7146, 0.2211, 0.4368], ["Ge", 0.4839, 0.4806, 0.4462], ["Ge", 0.7649, 0.7755, 0.4417], ["Ge", 0.1304, 0.3728, 0.3904], ["Ge", 0.3836, 0.1331, 0.3927], ["Ge", 0.1177, 0.8849, 0.392], ["Ge", 0.3866, 0.6198, 0.3923], ["Ge", 0.6214, 0.3777, 0.3945], ["Ge", 0.8678, 0.1241, 0.3921], ["Ge", 0.6215, 0.8817, 0.3958], ["Ge", 0.8703, 0.634, 0.394], ["Ge", 0.9982, 0.2479, 0.3494], ["Ge", 0.2534, 0.0057, 0.3501], ["Ge", 0.9986, 0.7523, 0.3489], ["Ge", 0.2541, 0.5013, 0.3485], ["Ge", 0.5023, 0.2555, 0.3481], ["Ge", 0.7484, 0.9968, 0.3488], ["Ge", 0.5034, 0.7535, 0.3497], ["Ge", 0.7501, 0.501, 0.3505], ["Ge", 0.125, 0.125, 0.3045], ["Ge", 0.375, 0.375, 0.3045], ["Ge", 0.125, 0.625, 0.3045], ["Ge", 0.375, 0.875, 0.3045], ["Ge", 0.625, 0.125, 0.3045], ["Ge", 0.875, 0.375, 0.3045], ["Ge", 0.625, 0.625, 0.3045], ["Ge", 0.875, 0.875, 0.3045], ["Ge", 0.0, 0.0, 0.261], ["Ge", 0.25, 0.25, 0.261], ["Ge", 0.0, 0.5, 0.261], ["Ge", 0.25, 0.75, 0.261], ["Ge", 0.5, 0.0, 0.261], ["Ge", 0.75, 0.25, 0.261], ["Ge", 0.5, 0.5, 0.261], ["Ge", 0.75, 0.75, 0.261], ["Ge", 0.125, 0.375, 0.2175], ["Ge", 0.375, 0.125, 0.2175], ["Ge", 0.125, 0.875, 0.2175], ["Ge", 0.375, 0.625, 0.2175], ["Ge", 0.625, 0.375, 0.2175], ["Ge", 0.875, 0.125, 0.2175], ["Ge", 0.625, 0.875, 0.2175], ["Ge", 0.875, 0.625, 0.2175], ["Ge", 0.0, 0.25, 0.174], ["Ge", 0.25, 0.0, 0.174], ["Ge", 0.0, 0.75, 0.174], ["Ge", 0.25, 0.5, 0.174], ["Ge", 0.5, 0.25, 0.174], ["Ge", 0.75, 0.0, 0.174], ["Ge", 0.5, 0.75, 0.174], ["Ge", 0.75, 0.5, 0.174], ["Ge", 0.125, 0.125, 0.1305], ["Ge", 0.375, 0.375, 0.1305], ["Ge", 0.125, 0.625, 0.1305], ["Ge", 0.375, 0.875, 0.1305], ["Ge", 0.625, 0.125, 0.1305], ["Ge", 0.875, 0.375, 0.1305], ["Ge", 0.625, 0.625, 0.1305], ["Ge", 0.875, 0.875, 0.1305], ["Ge", 0.0012, 0.9988, 0.0863], ["Ge", 0.2533, 0.2462, 0.0852], ["Ge", 0.993, 0.495, 0.0854], ["Ge", 0.2549, 0.7485, 0.088], ["Ge", 0.5007, 0.0009, 0.0868], ["Ge", 0.7514, 0.2503, 0.0871], ["Ge", 0.504, 0.4945, 0.0854], ["Ge", 0.7522, 0.7469, 0.0857], ["Ge", 0.1119, 0.3562, 0.043], ["Ge", 0.3843, 0.1252, 0.0398], ["Ge", 0.1332, 0.8759, 0.0439], ["Ge", 0.3744, 0.6181, 0.0436], ["Ge", 0.6341, 0.3739, 0.0407], ["Ge", 0.8752, 0.126, 0.0441], ["Ge", 0.6193, 0.8687, 0.0448], ["Ge", 0.8706, 0.6217, 0.0382], ["Ge", 0.9639, 0.2632, 0.992], ["Ge", 0.276, 0.9762, 0.9972], ["Ge", 0.0607, 0.6971, 0.0091], ["Ge", 0.2007, 0.5245, 0.0103], ["Ge", 0.5438, 0.2187, 0.9954], ["Ge", 0.7358, 0.0059, 0.0033], ["Ge", 0.473, 0.766, 0.001], ["Ge", 0.7626, 0.4843, 0.9884], ["O", 0.3574, 0.6389, 0.8098], ["O", 0.0845, 0.0989, 0.8457], ["N", 0.644, 0.1095, 0.9755], ["Y", 0.8413, 0.0897, 0.7277], ["Ti", 0.9613, 0.8108, 0.6791], ["O", 0.547, 0.5625, 0.6857], ["Y", 0.6615, 0.5719, 0.5434], ["N", 0.0328, 0.1527, 0.7246], ["O", 0.3228, 0.7989, 0.7472], ["Y", 0.6506, 0.7435, 0.6581], ["O", 0.9823, 0.4712, 0.4795], ["O", 0.8168, 0.4461, 0.5489], ["O", 0.0964, 0.8894, 0.7108], ["N", 0.3573, 0.8505, 0.9778], ["N", 0.2351, 0.0974, 0.7609], ["O", 0.877, 0.408, 0.6454], ["O", 0.4509, 0.2548, 0.7163], ["Ti", 0.1882, 0.0603, 0.8925], ["Ti", 0.0398, 0.2612, 0.8618], ["O", 0.7925, 0.7, 0.5679], ["Y", 0.2237, 0.4546, 0.7997], ["Y", 0.3413, 0.8474, 0.8202], ["O", 0.2488, 0.7791, 0.5592], ["O", 0.5034, 0.1699, 0.8075], ["O", 0.866, 0.9468, 0.8718], ["O", 0.0907, 0.9061, 0.8911], ["Ti", 0.1183, 0.1477, 0.5163], ["O", 0.557, 0.6974, 0.963], ["Y", 0.1469, 0.9806, 0.6117], ["Ti", 0.6221, 0.6342, 0.9172], ["Y", 0.7127, 0.1966, 0.8196], ["Y", 0.2444, 0.8077, 0.9191], ["O", 0.6463, 0.923, 0.632], ["Y", 0.0316, 0.2508, 0.6573], ["N", 0.6141, 0.3804, 0.846], ["Y", 0.3146, 0.3555, 0.9168], ["Y", 0.7907, 0.096, 0.9155], ["O", 0.5868, 0.6366, 0.856], ["O", 0.9632, 0.0278, 0.788], ["Y", 0.8351, 0.1043, 0.5239], ["O", 0.711, 0.0388, 0.777], ["O", 0.0607, 0.5693, 0.7998], ["O", 0.8107, 0.1729, 0.6674], ["Y", 0.8047, 0.6935, 0.7554], ["Y", 0.6935, 0.8609, 0.8498], ["Ti", 0.8453, 0.7986, 0.5277], ["O", 0.5695, 0.3487, 0.6553], ["Y", 0.9674, 0.659, 0.5983], ["O", 0.4833, 0.5144, 0.91], ["O", 0.2099, 0.0247, 0.9512], ["O", 0.3877, 0.7604, 0.8804], ["O", 0.0241, 0.4174, 0.8935], ["Ti", 0.1534, 0.0466, 0.7125], ["O", 0.1829, 0.2269, 0.8983], ["O", 0.5714, 0.5111, 0.7713], ["Ti", 0.4197, 0.8836, 0.7097], ["Y", 0.9109, 0.406, 0.7737], ["O", 0.0152, 0.4321, 0.7192], ["O", 0.7617, 0.1561, 0.5798], ["O", 0.0094, 0.0583, 0.4844], ["Y", 0.6275, 0.3916, 0.7182], ["Y", 0.7305, 0.3112, 0.6144], ["O", 0.4784, 0.0046, 0.4831], ["O", 0.2466, 0.5666, 0.7378], ["O", 0.7664, 0.2788, 0.7614], ["O", 0.8252, 0.9485, 0.9626], ["N", 0.4615, 0.2428, 0.8835], ["O", 0.4468, 0.1164, 0.6188], ["N", 0.8442, 0.6728, 0.6588], ["Ti", 0.9465, 0.6335, 0.8329], ["Ti", 0.5836, 0.3648, 0.9078], ["O", 0.0042, 0.0968, 0.6194], ["O", 0.5542, 0.6541, 0.6067], ["O", 0.6032, 0.4388, 0.5859], ["O", 0.1319, 0.6283, 0.4469], ["O", 0.6802, 0.7957, 0.7879], ["Ti", 0.4809, 0.0715, 0.8565], ["O", 0.9823, 0.2429, 0.5336], ["O", 0.2759, 0.7896, 0.4764], ["O", 0.732, 0.7539, 0.9053], ["Ti", 0.4513, 0.3239, 0.8335], ["N", 0.216, 0.6121, 0.8885], ["O", 0.1497, 0.8657, 0.8106], ["N", 0.0707, 0.3051, 0.8064], ["N", 0.9492, 0.2106, 0.939], ["O", 0.2142, 0.2009, 0.4759], ["O", 0.1213, 0.5466, 0.5665], ["O", 0.9618, 0.6489, 0.8895], ["Ti", 0.906, 0.532, 0.6806], ["N", 0.0869, 0.5431, 0.6504], ["O", 0.2148, 0.1013, 0.6643], ["Y", 0.1295, 0.7398, 0.759], ["Ti", 0.1556, 0.4832, 0.699], ["Y", 0.8262, 0.0162, 0.6239], ["Ti", 0.4937, 0.9664, 0.6181], ["Ti", 0.1894, 0.468, 0.6101], ["N", 0.8604, 0.8865, 0.4643], ["O", 0.3485, 0.3142, 0.7858], ["N", 0.3609, 0.3954, 0.4611], ["N", 0.8735, 0.2502, 0.8637], ["O", 0.645, 0.0597, 0.8718], ["N", 0.5161, 0.9352, 0.8207], ["N", 0.8122, 0.5533, 0.8104], ["O", 0.8454, 0.9205, 0.6904], ["Y", 0.364, 0.253, 0.6543], ["Ti", 0.8735, 0.3485, 0.9163], ["O", 0.9792, 0.6828, 0.7222], ["N", 0.3367, 0.434, 0.8545], ["N", 0.0146, 0.834, 0.6272], ["O", 0.1716, 0.3122, 0.6102], ["N", 0.3537, 0.5049, 0.6218], ["Y", 0.4405, 0.6342, 0.7429], ["Ti", 0.6487, 0.5263, 0.8211], ["O", 0.8349, 0.9363, 0.5546], ["N", 0.4688, 0.0181, 0.7375], ["N", 0.5554, 0.7985, 0.7201], ["N", 0.1945, 0.0447, 0.5473], ["O", 0.9943, 0.7441, 0.5325], ["Ti", 0.5908, 0.9314, 0.7683], ["Ti", 0.3829, 0.5973, 0.8656], ["Y", 0.3716, 0.7255, 0.605], ["O", 0.1954, 0.4824, 0.9577], ["O", 0.7321, 0.7156, 0.4908], ["Ti", 0.0048, 0.9236, 0.83], ["O", 0.7126, 0.2801, 0.9208], ["O", 0.5547, 0.5413, 0.4874], ["O", 0.2159, 0.345, 0.6876], ["N", 0.7104, 0.5044, 0.9354], ["Ti", 0.8943, 0.3662, 0.511], ["O", 0.4834, 0.3164, 0.9583], ["Ti", 0.5159, 0.498, 0.6303], ["Y", 0.157, 0.6666, 0.5176], ["Y", 0.3389, 0.9268, 0.5221], ["O", 0.0746, 0.7154, 0.9537], ["Ti", 0.3968, 0.1656, 0.7579], ["N", 0.9287, 0.7792, 0.8098], ["Ti", 0.092, 0.564, 0.9151], ["Y", 0.916, 0.8193, 0.9202], ["N", 0.3273, 0.0076, 0.8709], ["N", 0.8955, 0.4035, 0.9774], ["Ti", 0.0885, 0.1483, 0.7838], ["N", 0.7869, 0.2678, 0.4825], ["O", 0.7937, 0.5073, 0.7239], ["O", 0.4589, 0.8844, 0.5713], ["N", 0.3913, 0.8701, 0.6509]]}, "definitions": "The barrier for holes is the channel's valence edge less the insulator's, and that for electrons is the insulator's conduction edge less the channel's. By our own rule, the glass's valence edge passes over one filled level for every 20 anions, which in oxides usually puts it 0.2 to 0.7 eV under the highest, and with nitrogen can put it further. Its conduction edge passes over up to as many empty levels that are spread over fewer than ten atoms.", "run_times": ["r²SCAN and HSE06 on the channel's crystal in our DFT code (8 atoms): 44 s on 16 vCPUs (Intel Xeon).", "melt, quench and vibrations of the glass with PET-MAD, 6 runs (106 atoms): 1,132 to 1,298 s each on 4 vCPUs (Intel Xeon).", "r²SCAN relaxation of the glass in our DFT code, 6 runs (106 atoms): 189 to 820 s each on 16 vCPUs (AMD EPYC, Intel Xeon).", "levels of the glass in our DFT code, once with HSE06 and twice with dielectric-dependent PBE0, 6 runs (106 atoms): 307 to 588 s each on 16 vCPUs (AMD EPYC, Intel Xeon).", "melt and quench of the insulator on the channel with PET-MAD, 10 runs (233 atoms): 724 to 2,183 s each on 16 vCPUs (AMD EPYC, Intel Xeon).", "r²SCAN relaxation of the stack in our DFT code, 10 runs (233 atoms): 303 to 699 s each on 16 vCPUs (AMD EPYC, Intel Xeon)."]}